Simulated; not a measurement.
{"formula": "CsTl(SH)2", "space_group": "I4/m", "property": "refractive index and optical absorption", "method": {"name": "r²SCAN+rVV10 by independent particles, moved to HSE06's gap, without excitons, local fields, phonons or spin–orbit coupling", "program": "dft", "known_error": "In our tests on 54 crystals with direct gaps over 1.2 eV, it missed the refractive index measured below the gap by 3% on average, while Abbe numbers were about a quarter too high, and absorption near the edge was often only half the measured."}, "notes": ["If p, d or f levels of Tl form a band edge, spin–orbit coupling mixes them, which can shrink the spread between polarisations.", "The onsets share the error of HSE06's gap. In our tests on 56 compounds of Tl, Pb or Bi, HSE06 without spin–orbit coupling missed the measured gap by 0.5 eV on average, and was usually too wide.", "Coordinates of k are in the reciprocal axes of the conventional cell.", "The remaining notes are on the crystal's structure and ground state.", "The gap in r²SCAN+rVV10 is typically 20 to 30% too narrow, by our tests.", "With spin–orbit coupling a gap in r²SCAN+rVV10 is usually too narrow, so it needn't be nearer the real one than the gap without."], "caution": "Some of these results are doubtful; see the notes after them.", "values": {"refractive_index_at_long_wavelengths": 2.17, "electronic_permittivity": 4.69, "refractive_index_at_589_nm": 2.3, "refractive_index_at_589_nm_by_polarisation": {"across c": 2.31, "along c": 2.27}, "birefringence_at_long_wavelengths": 0.047, "birefringence_at_589_nm": 0.046, "abbe_number": 11, "onset_of_direct_absorption_at_1_per_μm_eV": 2.99, "onset_above_band_gap_eV": 0.17, "onset_of_direct_absorption_at_10_per_μm_eV": 3.73, "direct_absorption_at_589_nm_per_μm": 0, "efficiency_of_an_ideal_solar_cell_0.5_μm_thick_by_direct_absorption_percent": 4.7}, "structure": {"cell": {"a": 7.736, "c": 9.365}, "sites": [["Cs", "4d", 0, 0.5, 0.25], ["Tl", "4e", 0, 0, 0.1958], ["H", "8h", 0.2402, 0.3963, 0], ["S", "8h", 0.2212, 0.7528, 0]], "relaxed_in": "r²SCAN+rVV10", "starting_structure": "a calculated one, made by putting other elements into a structure from the Materials Project or the Crystallography Open Database and relaxing it with the learned potential PET-OMat"}, "ground_state": {"method": "r²SCAN+rVV10", "program": "dft", "energy_above_hull_meV_per_atom": 14, "magnetic_order": "none"}, "notes_on_the_results": {"notes": ["Every transition is moved up by 0.45 eV, which makes the least direct gap 2.83 eV, as in HSE06. That is also its band gap.", "The transition across r²SCAN+rVV10's least direct gap, at the zone-boundary point k = (0, 0, 1), is allowed: its Kane energy 2|p|²/m is 1.61 eV, as a mean over polarisations (0.00 across c and 4.8 along c).", "Some polarisation reaches 1 per μm at 2.84 eV, and at 3.44 eV all of them do, a spread of 0.59 eV. By axis, it is first reached at 3.44 eV across c and 2.84 eV along c.", "Up to 10 eV, the mean ε₂, smoothed by 0.1 eV, has peaks of 7.1 at 4.2 eV and 4.5 at 8.1 eV.", "Sunlight (AM1.5G) offers 2.9 mA/cm² above the band gap of 2.83 eV, of which a film 500 nm thick on a mirror, with no reflection at its front, absorbs 2.0. With only the radiative loss of a perfect absorber with that gap, a film's efficiency would be 4.7%.", "Spin–orbit coupling, which is left out, narrows the least direct gap by 0.22 eV, and may move the onsets by as much. The Abbe number would be lower, with the edge so near to blue light."]}, "run_times": {"this_property": ["HSE06 single point with band energies (12 atoms, 45 k-points, bands at 4 k-points): 21 s on 16 vCPUs (Intel Xeon).", "r²SCAN+rVV10 single point with independent-particle optics (12 atoms, 4×4×4 k-mesh, 89 bands, k·p interpolation between the k-points): 37 s on 4 vCPUs (Intel Xeon).", "r²SCAN+rVV10 single point with independent-particle optics (12 atoms, 4×4×4 k-mesh, 1 k-point for the optics, 21 empty bands): 42 s on 4 vCPUs (Intel Xeon).", "Together these used 11 vCPU-minutes."]}}